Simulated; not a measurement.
{"formula": "Ti2CoCu", "space_group": "P4/mmm", "property": "Bader charges", "method": {"name": "r²SCAN, with Bader's analysis of the density", "program": "our DFT code", "known_error": "In our tests on over 100 crystals, our DFT code's and VASP's mean charges of an element differed by 0.01 e in the median, and by about 0.3 e at most, in perchlorates, where our DFT code's match a calculation with all the electrons."}, "notes": ["A Bader charge is not an oxidation state: in a salt it's usually smaller, and in an alloy it also counts how the atoms share the space.", "Our own script averages the atoms' charges, and gives any maximum of the density on a bond between two like atoms of a non-metal or metalloid to those atoms.", "Electrons between the atoms, as in an electride, count as an atom's unless the density has a maximum there.", "The remaining notes are on the crystal's structure and ground state.", "r²SCAN puts the magnetic metals Cr, Fe and Co too low in energy beside many of their compounds, so one that has been made can seem unstable, most of all where that element is among its competing phases.", "r²SCAN can give a metal moments that are too large, or that the real one lacks, and can choose the wrong order."], "structure": {"cell": {"a": 4.293, "c": 3.018}, "sites": [["Ti", "2e", 0, 0.5, 0.5], ["Co", "1a", 0, 0, 0], ["Cu", "1c", 0.5, 0.5, 0]], "relaxed_in": "r²SCAN", "starting_structure": "a calculated one from the Alexandria database"}, "values": {"mean_charges_e": {"Ti": 1.29, "Co": -1.34, "Cu": -1.23}, "mean_basin_volumes_Å3": {"Ti": 10.5, "Co": 17.8, "Cu": 16.9}}, "ground_state": {"method": "r²SCAN", "program": "our DFT code", "energy_above_hull_meV_per_atom": 56, "magnetic_order": "ferrimagnetic"}, "run_times": {"this_property": ["Our DFT code, r²SCAN single point with Bader charges (4 atoms, 3,630 k-points, spin-polarised): 21 min on 4 vCPUs (Intel Xeon)."]}}